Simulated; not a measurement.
{"formula": "LaFeP2", "space_group": "P4/nmm", "property": "magnetic ground state among collinear orders", "method": {"name": "r²SCAN", "program": "dft", "known_error": "On metals of V to Ni other than oxides and halides in our tests, it told rightly whether a magnet has a net moment or is an antiferromagnet in 82 of 96, made strong magnets' net moments 14% too large on average, and gave moments to 13 of 22 that have no magnetic order. Its competing phases and elements may have used any of our builds. Put on one zero, their energies agreed within 0.13 meV per atom in nine of ten, but about one magnetic run in fifty ended in another state."}, "notes": ["The moments are spins alone, and a site's is that within a sphere whose radius is about 0.4 of its atom's shortest bond.", "r²SCAN puts the magnetic metals Cr, Fe and Co too low in energy beside many of their compounds, so one that has been made can seem unstable, most of all where that element is among its competing phases.", "Plain r²SCAN's moments in the antiferromagnetic metals that we tested were about right where the measured ones are large, but 1 to 2 μB too high where those are about 2 μB or less. Plain r²SCAN also gives moments, small or large, to many metals that have no magnetic order.", "In square sheets of Fe in tetrahedra, r²SCAN gives moments that are too large, and often a gap. Real crystals with such sheets are mostly metals, with smaller moments or, as in FeSe and LiFeAs, no magnetic order."], "caution": "Some of these results are doubtful; see the notes after them.", "structure": {"origin_choice": 2, "cell": {"a": 3.805, "c": 10.401}, "sites": [["La", "2c", 0.25, 0.25, 0.2733], ["Fe", "2a", 0.75, 0.25, 0], ["P", "2b", 0.75, 0.25, 0.5], ["P", "2c", 0.25, 0.25, 0.874]], "relaxed_in": "r²SCAN", "starting_structure": "a guess, made by putting other elements into a known structure and scaling its cell"}, "values": {"magnetic_order": "antiferromagnetic", "kind_of_order_is_decided_in_this_method": true, "net_moment_μB_per_formula_unit": 0.0, "site_moments_μB": {"Fe": [2.39, -2.39]}, "list_of_orders": [{"order": "the ground state's order (spins opposed in half of the Fe–Fe pairs at 2.69 Å, all at 3.80 Å and all at 10.40 Å)", "energy_meV_per_magnetic_atom": -92}, {"order": "spins opposed in half of the Fe–Fe pairs at 2.69 Å, all at 3.80 Å and none at 10.40 Å", "energy_meV_per_magnetic_atom": -90}, {"order": "spins opposed in half of the Fe–Fe pairs at 2.69 Å, half at 3.80 Å and all at 10.40 Å", "energy_meV_per_magnetic_atom": -8.6}, {"order": "parallel spins", "energy_meV_per_magnetic_atom": 0}, {"order": "spins opposed in all of the Fe–Fe pairs at 2.69 Å, none at 3.80 Å and none at 10.40 Å", "energy_meV_per_magnetic_atom": 65}]}, "ground_state": {"method": "r²SCAN", "program": "dft", "energy_above_hull_meV_per_atom": 159}, "notes_on_the_results": {"notes": ["By their coarse meshes of k-points, the list's energies can be several meV off.", "The crystal's relaxation moved far from the starting structure.", "Spins are opposed in half of the Fe–Fe pairs at 2.69 Å and in all at 3.80 Å. The spins form alternating (111) layers, 2.6 Å apart.", "This is the lowest state found from 24 collinear starts. The list's distances and energies, per Fe, are from rougher runs with fewer k-points, on one structure close to the final one. With the two compared states relaxed and with the full k-points, this state lies 4.5 meV per Fe below parallel spins. The list leaves out further states, from 0.0 up.", "In its magnetic order, a distortion strains the crystal by up to 1.0%, which is averaged out in the structure that is given."]}}